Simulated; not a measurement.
{"formula": "CsNO3", "space_group": "P3_1", "property": "relaxed structure and ground state", "method": {"name": "LAK", "program": "VASP 6.6.1", "in_general": "The crystal is relaxed with density functional theory in VASP, a plane-wave PAW code, using LAK, a meta-GGA functional, with spin. DFT starts from a learned potential's guess (PET-MAD or PET-OMat) where that lies near the starting structure, and from the starting structure too where the guess goes far. A few collinear magnetic orders are tried wherever a moment survives, and the relaxation keeps the starting symmetry unless such an order lowers it. All this is at 0 K, for perfectly ordered crystals, without zero-point energy, spin–orbit coupling, a Hubbard U or long-range dispersion forces. VASP gives the energies, forces and stresses, and our own optimiser moves the atoms and the cell, with the stress corrected for the finite cutoff."}, "structure": {"cell": {"a": 10.787, "c": 7.64}, "sites": [["Cs", "3a", 0.0993, 0.2222, 0], ["Cs", "3a", 0.1086, 0.5554, 0.3535], ["Cs", "3a", 0.4442, 0.2285, 0.3744], ["N", "3a", 0.0984, 0.9004, 0.1365], ["N", "3a", 0.1369, 0.5988, 0.8293], ["N", "3a", 0.4682, 0.2278, 0.9057], ["O", "3a", 0.0086, 0.2332, 0.4305], ["O", "3a", 0.0713, 0.8189, 0.2649], ["O", "3a", 0.0754, 0.4674, 0.8023], ["O", "3a", 0.1026, 0.6497, 0.9561], ["O", "3a", 0.1092, 0.1059, 0.3778], ["O", "3a", 0.2355, 0.6835, 0.7275], ["O", "3a", 0.4225, 0.3104, 0.9462], ["O", "3a", 0.4234, 0.1501, 0.7729], ["O", "3a", 0.5615, 0.2232, 0.001]], "relaxed_in": "LAK", "starting_structure": "a calculated one from the Materials Project", "before_relaxation": {"space_group": "P3_1", "cell": {"a": 10.846, "c": 7.681}, "sites": [["Cs", "3a", 0.099, 0.2217, 0], ["Cs", "3a", 0.1089, 0.5537, 0.3512], ["Cs", "3a", 0.4451, 0.2305, 0.3765], ["N", "3a", 0.0977, 0.8997, 0.1348], ["N", "3a", 0.136, 0.5983, 0.8257], ["N", "3a", 0.4677, 0.2278, 0.9083], ["O", "3a", 0.0091, 0.2324, 0.4275], ["O", "3a", 0.0718, 0.8179, 0.2624], ["O", "3a", 0.0745, 0.4668, 0.8003], ["O", "3a", 0.103, 0.6503, 0.9523], ["O", "3a", 0.1097, 0.1049, 0.3781], ["O", "3a", 0.2337, 0.6821, 0.7225], ["O", "3a", 0.4222, 0.3107, 0.9466], ["O", "3a", 0.4229, 0.1486, 0.7768], ["O", "3a", 0.561, 0.224, 0.0044]]}}, "values": {"volume_Å3_per_atom": 17.11, "density_g_per_cm3": 3.78, "formation_energy_eV_per_atom": -1.098, "band_gap_eV": 4.07, "least_direct_gap_eV": 4.07, "magnetic_order": "none"}, "notes_on_the_results": {"notes": ["Relaxed CsNO₃: space group P3_1, 45 atoms in the primitive cell, 17.11 Å³ per atom, 3.78 g/cm³", "Neighbours: Cs1 and Cs3 have 12 O at 3.11 to 3.56 Å [more O from 4.13 Å]. Cs2 has 11 O at 3.14 to 3.53 Å [1 more O at 3.72 Å]. N1, N2 and N3 have 3 O at 1.25 to 1.26 Å. O1, O2, O4, O5, O6, O7, O8 and O9 have 1 N at 1.25 to 1.26 Å and 4 Cs at 3.11 to 3.56 Å. O3 has 1 N at 1.25 Å and 3 Cs (1 at 3.12, 1 at 3.17 and 1 at 3.53 Å). The shortest Cs–N distance is 3.56 Å.", "Formation energy: −1.098 eV per atom, from bcc Cs (space group Im-3m), N₂ molecules and O₂ molecules.", "Magnetism: no moments survive from a start with parallel spins.", "Band gap (LAK): 4.07 eV, direct, at L. The valence bands are as high at M, to within 0.01 eV."]}, "run_times": {"this_calculation": ["The learned potential PET-MAD, first guess at the structure, which DFT may not use (45 atoms): 22 s on 4 vCPUs (Intel Xeon).", "VASP, LAK single point, 2 runs (45 atoms): 7.4 min (9 k-points, spin-polarised, light settings) and 18 min (36 k-points) on 16 vCPUs (Intel Xeon).", "The learned potential PET-OMat, finite-difference Hessian to precondition DFT's relaxation (45 atoms): 25 s on 4 vCPUs (AMD EPYC).", "VASP, LAK relaxation (45 atoms, 9 k-points, 8 steps): 26 min on 16 vCPUs (Intel Xeon).", "VASP, LAK single point with band energies (45 atoms, 12 k-points, bands at 46 k-points): 33 min on 16 vCPUs (AMD EPYC).", "Together these used 23 vCPU-hours."]}}